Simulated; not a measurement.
{"formula": "CaCO3", "space_group": "Pnma", "property": "infrared spectrum", "method": {"name": "r²SCAN, from the harmonic vibrations at Γ and the Born charges", "program": "dft", "known_error": "In our tests of r²SCAN on 200 measured infrared and Raman lines of 41 crystals, half of the frequencies were within 1.6% and nine in ten within 7%, soft ones worst, but no intensity was compared with a measurement."}, "notes": ["By symmetry, the optical modes are 9Ag + 6B1g + 9B2g + 6B3g, seen in Raman spectra alone; 8B1u + 5B2u + 8B3u, seen in infrared spectra alone; and 6Au, seen in neither.", "The lines are at their harmonic, transverse frequencies. Stability away from Γ wasn't calculated. Intensities are areas, averaged over directions and for a mole of the formula as it's written. A relative one has the largest as 100, and is null where symmetry forbids the line. Brackets give the direction of the field that is absorbed. Only the main shares of the kinetic energy are given.", "The remaining notes are on the crystal's structure and ground state.", "The gap in r²SCAN is typically 20 to 30% too narrow, by our tests."], "caution": "Some of these results are doubtful; see the notes after them.", "values": {"infrared_active_lines": 21, "strongest_line_cm-1": 1481, "its_intensity_km_per_mol": 1155, "total_intensity_km_per_mol": 3204, "highest_polar_longitudinal_frequency_cm-1": 1601, "lines": [{"frequency_cm-1": 96, "symmetry": "B2u (∥ b)", "relative_intensity": 3, "raman_active": false, "kinetic_energy": "O 91%", "motion": "turns CO₃ groups"}, {"frequency_cm-1": 103, "symmetry": "Au", "relative_intensity": null, "raman_active": false, "kinetic_energy": "O 93%", "motion": "turns CO₃ groups"}, {"frequency_cm-1": 115, "symmetry": "B1g", "relative_intensity": null, "raman_active": true, "kinetic_energy": "O 51%, Ca 40%"}, {"frequency_cm-1": 122, "symmetry": "B3g", "relative_intensity": null, "raman_active": true, "kinetic_energy": "O 75%, Ca 19%"}, {"frequency_cm-1": 144, "symmetry": "Ag", "relative_intensity": null, "raman_active": true, "kinetic_energy": "O 50%, Ca 37%", "motion": "shifts CO₃ groups"}, {"frequency_cm-1": 147, "symmetry": "B1u (∥ c)", "relative_intensity": 0, "raman_active": false, "kinetic_energy": "Ca 51%, O 49%"}, {"frequency_cm-1": 151, "symmetry": "Au", "relative_intensity": null, "raman_active": false, "kinetic_energy": "Ca 62%, O 32%"}, {"frequency_cm-1": 157, "symmetry": "B1g", "relative_intensity": null, "raman_active": true, "kinetic_energy": "O 97%", "motion": "turns CO₃ groups"}, {"frequency_cm-1": 161, "symmetry": "Au", "relative_intensity": null, "raman_active": false, "kinetic_energy": "O 57%, Ca 36%"}, {"frequency_cm-1": 165, "symmetry": "Ag", "relative_intensity": null, "raman_active": true, "kinetic_energy": "O 78%, C 17%", "motion": "shifts CO₃ groups"}, {"frequency_cm-1": 168, "symmetry": "B2u (∥ b)", "relative_intensity": 0, "raman_active": false, "kinetic_energy": "O 100%", "motion": "turns CO₃ groups"}, {"frequency_cm-1": 175, "symmetry": "B3g", "relative_intensity": null, "raman_active": true, "kinetic_energy": "O 59%, Ca 29%", "motion": "shifts CO₃ groups"}, {"frequency_cm-1": 182, "symmetry": "B2g", "relative_intensity": null, "raman_active": true, "kinetic_energy": "Ca 80%, O 17%"}, {"frequency_cm-1": 187, "symmetry": "B3g", "relative_intensity": null, "raman_active": true, "kinetic_energy": "Ca 51%, O 49%"}, {"frequency_cm-1": 190, "symmetry": "B3u (∥ a)", "relative_intensity": 0, "raman_active": false, "kinetic_energy": "O 78%, C 19%", "motion": "shifts CO₃ groups"}, {"frequency_cm-1": 197, "symmetry": "Ag", "relative_intensity": null, "raman_active": true, "kinetic_energy": "Ca 86%"}, {"frequency_cm-1": 206, "symmetry": "B1u (∥ c)", "relative_intensity": 9, "raman_active": false, "kinetic_energy": "Ca 58%, O 39%"}, {"frequency_cm-1": 210, "symmetry": "B3u (∥ a)", "relative_intensity": 17, "raman_active": false, "kinetic_energy": "Ca 59%, O 32%"}, {"frequency_cm-1": 212, "symmetry": "Ag", "relative_intensity": null, "raman_active": true, "kinetic_energy": "Ca 64%, O 30%"}, {"frequency_cm-1": 215, "symmetry": "B2u (∥ b)", "relative_intensity": 24, "raman_active": false, "kinetic_energy": "Ca 51%, O 44%"}, {"frequency_cm-1": 215, "symmetry": "B2g", "relative_intensity": null, "raman_active": true, "kinetic_energy": "O 80%"}, {"frequency_cm-1": 216, "symmetry": "B1g", "relative_intensity": null, "raman_active": true, "kinetic_energy": "Ca 57%, O 39%"}, {"frequency_cm-1": 224, "symmetry": "B1g", "relative_intensity": null, "raman_active": true, "kinetic_energy": "O 96%", "motion": "turns CO₃ groups"}, {"frequency_cm-1": 252, "symmetry": "B2g", "relative_intensity": null, "raman_active": true, "kinetic_energy": "O 58%, Ca 33%"}, {"frequency_cm-1": 255, "symmetry": "B1u (∥ c)", "relative_intensity": 16, "raman_active": false, "kinetic_energy": "Ca 52%, O 46%"}, {"frequency_cm-1": 266, "symmetry": "B2g", "relative_intensity": null, "raman_active": true, "kinetic_energy": "Ca 60%, O 35%"}, {"frequency_cm-1": 266, "symmetry": "B3u (∥ a)", "relative_intensity": 0, "raman_active": false, "kinetic_energy": "Ca 54%, O 46%"}, {"frequency_cm-1": 267, "symmetry": "Au", "relative_intensity": null, "raman_active": false, "kinetic_energy": "O 100%", "motion": "turns CO₃ groups"}, {"frequency_cm-1": 278, "symmetry": "B3g", "relative_intensity": null, "raman_active": true, "kinetic_energy": "O 98%", "motion": "turns CO₃ groups"}, {"frequency_cm-1": 282, "symmetry": "B2g", "relative_intensity": null, "raman_active": true, "kinetic_energy": "O 67%, Ca 17%, C 16%", "motion": "shifts CO₃ groups"}, {"frequency_cm-1": 290, "symmetry": "Ag", "relative_intensity": null, "raman_active": true, "kinetic_energy": "O 89%", "motion": "turns CO₃ groups"}, {"frequency_cm-1": 297, "symmetry": "B3u (∥ a)", "relative_intensity": 0, "raman_active": false, "kinetic_energy": "O 56%, Ca 44%"}, {"frequency_cm-1": 300, "symmetry": "B1u (∥ c)", "relative_intensity": 0, "raman_active": false, "kinetic_energy": "O 80%, C 20%", "motion": "shifts CO₃ groups"}, {"frequency_cm-1": 690, "symmetry": "Au", "relative_intensity": null, "raman_active": false, "kinetic_energy": "O 92%", "motion": "bends CO₃ groups"}, {"frequency_cm-1": 696, "symmetry": "B2u (∥ b)", "relative_intensity": 0, "raman_active": false, "kinetic_energy": "O 92%", "motion": "bends CO₃ groups"}, {"frequency_cm-1": 696, "symmetry": "B3g", "relative_intensity": null, "raman_active": true, "kinetic_energy": "O 91%", "motion": "bends CO₃ groups"}, {"frequency_cm-1": 701, "symmetry": "Ag", "relative_intensity": null, "raman_active": true, "kinetic_energy": "O 92%", "motion": "bends CO₃ groups"}, {"frequency_cm-1": 702, "symmetry": "B1g", "relative_intensity": null, "raman_active": true, "kinetic_energy": "O 92%", "motion": "bends CO₃ groups"}, {"frequency_cm-1": 709, "symmetry": "B1u (∥ c)", "relative_intensity": 1, "raman_active": false, "kinetic_energy": "O 92%", "motion": "bends CO₃ groups"}, {"frequency_cm-1": 714, "symmetry": "B2g", "relative_intensity": null, "raman_active": true, "kinetic_energy": "O 94%", "motion": "bends CO₃ groups"}, {"frequency_cm-1": 715, "symmetry": "B3u (∥ a)", "relative_intensity": 0, "raman_active": false, "kinetic_energy": "O 91%", "motion": "bends CO₃ groups"}, {"frequency_cm-1": 847, "symmetry": "B3u (∥ a)", "relative_intensity": 8, "raman_active": false, "kinetic_energy": "C 79%, O 21%", "motion": "bends CO₃ groups"}, {"frequency_cm-1": 848, "symmetry": "Ag", "relative_intensity": null, "raman_active": true, "kinetic_energy": "C 79%, O 21%", "motion": "bends CO₃ groups"}, {"frequency_cm-1": 900, "symmetry": "B2g", "relative_intensity": null, "raman_active": true, "kinetic_energy": "C 80%, O 20%", "motion": "bends CO₃ groups"}, {"frequency_cm-1": 901, "symmetry": "B1u (∥ c)", "relative_intensity": 0, "raman_active": false, "kinetic_energy": "C 80%, O 20%", "motion": "bends CO₃ groups"}, {"frequency_cm-1": 1094, "symmetry": "B2g", "relative_intensity": null, "raman_active": true, "kinetic_energy": "O 100%", "motion": "stretches C–O symmetrically"}, {"frequency_cm-1": 1095, "symmetry": "B3u (∥ a)", "relative_intensity": 0, "raman_active": false, "kinetic_energy": "O 100%", "motion": "stretches C–O symmetrically"}, {"frequency_cm-1": 1096, "symmetry": "B1u (∥ c)", "relative_intensity": 0, "raman_active": false, "kinetic_energy": "O 100%", "motion": "stretches C–O symmetrically"}, {"frequency_cm-1": 1098, "symmetry": "Ag", "relative_intensity": null, "raman_active": true, "kinetic_energy": "O 100%", "motion": "stretches C–O symmetrically"}, {"frequency_cm-1": 1404, "symmetry": "Au", "relative_intensity": null, "raman_active": false, "kinetic_energy": "C 73%, O 27%", "motion": "stretches C–O antisymmetrically"}, {"frequency_cm-1": 1425, "symmetry": "B3g", "relative_intensity": null, "raman_active": true, "kinetic_energy": "C 72%, O 27%", "motion": "stretches C–O antisymmetrically"}, {"frequency_cm-1": 1456, "symmetry": "B2u (∥ b)", "relative_intensity": 97, "raman_active": false, "kinetic_energy": "C 74%, O 25%", "motion": "stretches C–O antisymmetrically"}, {"frequency_cm-1": 1473, "symmetry": "B1g", "relative_intensity": null, "raman_active": true, "kinetic_energy": "C 74%, O 26%", "motion": "stretches C–O antisymmetrically"}, {"frequency_cm-1": 1476, "symmetry": "B3u (∥ a)", "relative_intensity": 0, "raman_active": false, "kinetic_energy": "C 71%, O 29%", "motion": "stretches C–O antisymmetrically"}, {"frequency_cm-1": 1476, "symmetry": "Ag", "relative_intensity": null, "raman_active": true, "kinetic_energy": "C 72%, O 28%", "motion": "stretches C–O antisymmetrically"}, {"frequency_cm-1": 1481, "symmetry": "B1u (∥ c)", "relative_intensity": 100, "raman_active": false, "kinetic_energy": "C 74%, O 26%", "motion": "stretches C–O antisymmetrically"}, {"frequency_cm-1": 1590, "symmetry": "B2g", "relative_intensity": null, "raman_active": true, "kinetic_energy": "C 71%, O 29%", "motion": "stretches C–O antisymmetrically"}]}, "structure": {"cell": {"a": 5.694, "b": 4.956, "c": 7.945}, "sites": [["Ca", "4c", 0.2404, 0.25, 0.0848], ["C", "4c", 0.0866, 0.25, 0.7377], ["O", "4c", 0.0972, 0.25, 0.5769], ["O", "8d", 0.0884, 0.0258, 0.8195]], "relaxed_in": "r²SCAN", "starting_structure": "a measured one from the Crystallography Open Database"}, "measured": ["The measured highest Raman-active phonon that isn't an LO mode is 1575 cm⁻¹, by Raman spectroscopy, on an aggregate of natural needles (Martens et al., American Mineralogist, 2004).", "A measured frequency includes anharmonicity, which a harmonic one leaves out, and a mode that the measurement doesn't see can lie higher."], "ground_state": {"method": "r²SCAN", "program": "dft", "energy_above_hull_meV_per_atom": 0, "magnetic_order": "none"}, "notes_on_the_results": {"notes": ["Only a few kinds of bond are examined in naming a mode's motion, so it may also stretch others. The measured lines, matched by symmetry and order, are as quoted by Ulian and Valdrè (PMC9932076) and as quoted by Ulian and Valdrè (PMC9932076; at 80 K).", "The second strongest line, at 1456 cm⁻¹, is 97% as strong as the strongest, so a small error could make them change places.", "The Born charges, as means over directions and each element's atoms, are 2.48 for Ca, 2.04 for C and −1.50 for O. A line's dipole needn't follow from the mean Born charges, since their principal values run from 0.45 to 2.87 for C and from −2.33 to −0.92 for O."]}, "run_times": {"this_property": ["r²SCAN DFPT Γ-point phonons, permittivity and Born charges with their ground state (20 atoms, 54 k-points, further k-points of its own for the field's response): 48 s on 16 vCPUs (Intel Xeon)."]}}